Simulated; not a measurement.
{"formula": "RbHTeOF4", "space_group": "C2/c", "property": "effective masses", "method": {"name": "r²SCAN without spin–orbit coupling or phonons, as the bare bands' conductivity masses, averaged over each edge's carriers at 300 K", "program": "The DFT code and BoltzTraP2 26.3.1", "known_error": "We have no test on bands as narrow as its holes', whose masses depend strongly on the functional, and whose real carriers often hop as small polarons, while in our tests the electrons' masses of 12 semiconductors were 8% off HSE06's."}, "notes": ["A carrier's mass is the harmonic mean over directions.", "The distance to the next band is the least at one k-point, among the states within 0.1 eV of the edge.", "Spin–orbit coupling on its heavy atoms can change the masses markedly.", "Values are capped at 50 mₑ. A heavier mass is only rough, and the interpolation's noise can make it far too light.", "Coordinates of k are in the reciprocal axes of the conventional cell.", "The remaining notes are on the crystal's structure and ground state.", "The gap of a halide in r²SCAN is typically 25 to 35% too narrow, by our tests."], "structure": {"cell": {"a": 15.815, "b": 4.864, "c": 13.723, "beta": 93.59}, "sites": [["Rb", "8f", 0.1499, 0.1062, 0.3694], ["H", "8f", 0.1814, 0.1399, 0.1274], ["Te", "8f", 0.0876, 0.4673, 0.6227], ["O", "8f", 0.1872, 0.3241, 0.1565], ["F", "8f", 0.0287, 0.1812, 0.1468], ["F", "8f", 0.1008, 0.3785, 0.7657], ["F", "8f", 0.1006, 0.3921, 0.9862], ["F", "8f", 0.1786, 0.1822, 0.5896]], "relaxed_in": "r²SCAN", "starting_structure": "a calculated one from the Materials Project"}, "values": {"electron_mass_mₑ": 1.3, "electron_masses_by_direction_mₑ": {"at 3° from a": 0.99, "along b": 1.0, "at 3° from the normal to the ab plane": 3.7}, "electron_density_of_states_mass_mₑ": 2.2, "effective_density_of_conduction_states_at_300_K_per_cm3": 8.2e+19, "conduction_bottom_at": "near k = (1, 0, −0.33)", "distance_to_the_next_conduction_band_eV": 0.0, "hole_mass_mₑ": 4.3, "hole_masses_by_direction_mₑ": {"along b": 1.7, "along c": 8.9, "normal to the bc plane": "over 50"}, "hole_density_of_states_mass_mₑ": 9.3, "effective_density_of_valence_states_at_300_K_per_cm3": 7.1e+20, "valence_top_at": "near k = (0.52, 0.5, −0.17)", "distance_to_the_next_valence_band_eV": 0.0}, "ground_state": {"method": "r²SCAN", "program": "dft", "energy_above_hull_meV_per_atom": 0, "magnetic_order": "none"}, "notes_on_the_results": {"notes": ["Holes, whose edge lies at a point near k = (0.52, 0.5, −0.17): 1.72 mₑ along b, 8.89 along c and 470 normal to the bc plane, with a harmonic mean of 4.32. Their density-of-states mass, with all bands and valleys, is 9.30 mₑ. At the edge's own wavevector, the next band lies 0.03 eV lower. Among the states within 0.1 eV of the edge, that vertical distance falls to zero.", "The remaining notes are on the crystal's structure and ground state.", "The crystal's relaxation began in space group Cc with 32 atoms in the primitive cell, and ended within 0.03 Å of the higher symmetry of space group C2/c."]}, "run_times": {"this_property": ["r²SCAN single point with band energies, 6 runs (32 atoms, 24 k-points): from 30 s (bands at 34 k-points) to 1.8 min (bands at 320 k-points) on 16 vCPUs (AMD EPYC), summing to 8.0 min.", "r²SCAN single point with band energies (32 atoms, 24 k-points, bands at 2 k-points): 25 s on 4 vCPUs (AMD EPYC).", "BoltzTraP2, band interpolation and Boltzmann transport (32 atoms, 8 bands, 539 irreducible k-points): 16 s on 4 vCPUs (AMD EPYC).", "Together these used 2.2 vCPU-hours."]}}